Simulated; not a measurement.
{"formula": "BaLaCrTiO6", "space_group": "Pmma", "property": "effective masses", "method": {"name": "r²SCAN+U without spin–orbit coupling or phonons, as the bare bands' conductivity masses, averaged over each edge's carriers at 300 K", "program": "The DFT code and BoltzTraP2 26.3.1"}, "notes": ["A carrier's mass is the harmonic mean over directions.", "The distance to the next band is the least at one k-point, among the states within 0.1 eV of the edge.", "The moments are held in their order, which a real crystal may have lost at 300 K. Another order, even of nearly the same energy, can halve or double a heavy mass.", "Values are capped at 50 mₑ. A heavier mass is only rough, and the interpolation's noise can make it far too light.", "These masses can depend strongly on the U, and with the same U two codes differed by a quarter in one of our tests. Real carriers in such a crystal may hop as small polarons, which are left out.", "The remaining notes are on the crystal's structure and ground state.", "In our tests on oxides, the gap in r²SCAN with a U missed measured ones by 0.5 eV on average, and was about as often too wide as too narrow.", "r²SCAN+U can choose the wrong magnetic order, or give one to a crystal that really has none."], "caution": "Some of these results are doubtful; see the notes after them.", "structure": {"cell": {"a": 5.591, "b": 3.937, "c": 22.189}, "sites": [["Ba", "2e", 0.25, 0, 0.064], ["Ba", "2e", 0.25, 0, 0.8072], ["La", "2e", 0.25, 0, 0.3188], ["La", "2e", 0.25, 0, 0.5617], ["Cr", "2f", 0.25, 0.5, 0.4392], ["Cr", "2f", 0.25, 0.5, 0.6831], ["Ti", "2f", 0.25, 0.5, 0.1929], ["Ti", "2f", 0.25, 0.5, 0.9357], ["O", "2b", 0, 0.5, 0], ["O", "2d", 0, 0.5, 0.5], ["O", "2e", 0.25, 0, 0.1953], ["O", "2e", 0.25, 0, 0.4382], ["O", "2e", 0.25, 0, 0.6783], ["O", "2e", 0.25, 0, 0.9357], ["O", "4j", 0.0001, 0.5, 0.3778], ["O", "4j", 0.0006, 0.5, 0.8717], ["O", "4j", 0.0134, 0.5, 0.2566]], "relaxed_in": "r²SCAN+U (U = 1 eV on Cr and 1.4 eV on Ti)", "starting_structure": "a calculated one from the Materials Project"}, "values": {"electron_mass_mₑ": 1.8, "electron_masses_by_direction_mₑ": {"along b": 0.64, "along a": 7.5, "along c": "over 50"}, "electron_density_of_states_mass_mₑ": 3.8, "effective_density_of_conduction_states_at_300_K_per_cm3": 1.8e+20, "distance_to_the_next_conduction_band_of_its_spin_eV": 0.0, "hole_mass_mₑ": 6.0, "hole_masses_by_direction_mₑ": {"along a": 3.6, "along b": 4.6, "along c": "over 50"}, "hole_density_of_states_mass_mₑ": 13, "effective_density_of_valence_states_at_300_K_per_cm3": 1.2e+21, "distance_to_the_next_valence_band_of_its_spin_eV": 0.0}, "ground_state": {"method": "r²SCAN+U", "program": "dft", "energy_above_hull_meV_per_atom": 22, "magnetic_order": "antiferromagnetic"}, "notes_on_the_results": {"notes": ["Electrons: 0.64 mₑ along b, 7.50 along a and over 2800 along c, with a harmonic mean of 1.76. Their density-of-states mass, with all bands and valleys, is 3.77 mₑ. At the edge's own wavevector, the next band of its spin lies 0.02 eV higher. Among the states within 0.1 eV of the edge, that vertical distance falls to zero.", "Holes: 3.58 mₑ along a, 4.61 along b and over 4000 along c, with a harmonic mean of 6.04. Their density-of-states mass, with all bands and valleys, is 13.0 mₑ. At the edge's own wavevector, the next band of its spin lies 0.03 eV lower. Among the states within 0.1 eV of the edge, that vertical distance falls to zero.", "The gap of these bands, 1.45 eV, is well under HSE06's, 2.48, but HSE06 can overstate the gaps of such compounds, so either may be the nearer.", "The magnetic cell is twice as large as the crystal's primitive cell. That folds the bands, so the next band can be the same one, brought from another wavevector."], "on_the_method": {"known_error": "We have no test on magnets or on bands as narrow as its holes', whose masses depend strongly on the functional and the U, and whose real carriers often hop as small polarons."}}, "run_times": {"this_property": ["r²SCAN+U single point with band energies, 12 runs (80 atoms, 40 k-points, spin-polarised): from 64 s (bands at 1 k-point) to 12 min (bands at 104 k-points) on 16 vCPUs (Intel Xeon), summing to 83 min.", "BoltzTraP2, band interpolation and Boltzmann transport (80 atoms, 36 bands, 420 irreducible k-points): 13 s on 4 vCPUs (AMD EPYC).", "Together these used 22 vCPU-hours."]}}